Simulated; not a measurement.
{"formula": "AcMo2O7F", "space_group": "P2/c", "property": "relaxed structure and formation energy", "method": {"name": "r²SCAN", "program": "dft", "known_error": "On oxides and halides in our tests, it missed measured formation enthalpies by 0.07 eV per atom and volumes by 1% on average."}, "notes": ["The values with spin–orbit coupling rest on a further run, with no atom moved. All the others leave it out.", "The hull is built from a list of measured and predicted phases of these elements, in the same method. Most of those were relaxed by a learned potential and then loosely by DFT, which in a few left the potential's cell as it was.", "In our tests the cohesive energies of 22 transition metals missed by 0.4 eV per atom on average, and a compound carries its elements' errors in proportion.", "A label such as O1 counts that element's sites, in the structure's order.", "The formation energy is relative to fcc Ac, bcc Mo, O₂ molecules and F₂ molecules.", "Our list of phases has no other structure of this formula, so none was compared.", "Actinium has no stable isotope, so this crystal is radioactive.", "In a wide-gap oxide of Ti, V, Nb, Ta, Mo or W, the gap in r²SCAN is typically 0 to 15% below the measured edge of absorption, by our tests."], "values": {"formation_energy_eV_per_atom": -2.682, "energy_above_hull_meV_per_atom": 45, "cohesive_energy_eV_per_atom": 5.91, "band_gap_eV": 3.5, "gap_is_direct": false, "least_direct_gap_eV": 3.51, "density_g_per_cm3": 4.71, "volume_Å3_per_atom": 17.61, "magnetic_order": "none", "formation_energy_with_spin_orbit_eV_per_atom": -2.68, "band_gap_with_spin_orbit_eV": 3.45, "least_direct_gap_with_spin_orbit_eV": 3.47, "dimensions_of_bonding": 3, "is_polar": false, "nearest_neighbours_Å": {"Mo–O": 1.69, "Ac–F": 2.37}, "neighbours": {"Ac": "2 F at 2.37 Å and 5 O (2 at 2.54, 2 at 2.56 and 1 at 2.68 Å) [distorted AcF₂O₅ pentagonal bipyramid]", "Mo": "5 O at 1.69 to 2.12 Å [MoO₅ square pyramid]", "O1": "2 Mo at 1.95 Å (140° apart) and 1 Ac at 2.68 Å", "O2": "2 Mo at 1.89 and 2.12 Å (106° apart) and 1 Ac at 2.54 Å", "O3": "1 Mo at 1.74 Å and 1 Ac at 2.56 Å", "O4": "1 Mo at 1.69 Å", "F": "2 Ac at 2.37 Å (178° apart)"}, "shortest_distances_of_other_pairs_Å": {"Mo–Mo": 3.21, "Ac–Mo": 3.81}, "lowest_mixture_of_other_formulas": [{"formula": "Ac2Mo3O12", "space_group": "C2/c", "share_of_atoms": 0.515, "formation_energy_eV_per_atom": -2.756, "structure_is_by_analogy": true}, {"formula": "MoO3", "space_group": "P2_1/c", "share_of_atoms": 0.364, "formation_energy_eV_per_atom": -2.069, "structure_is_from": "the Materials Project"}, {"formula": "AcF3", "space_group": "P6_3cm", "share_of_atoms": 0.121, "formation_energy_eV_per_atom": -4.577, "structure_is_by_analogy": true}], "energy_above_that_mixture_meV_per_atom": 45}, "structure": {"cell": {"a": 4.738, "b": 7.115, "c": 11.497, "beta": 90.94}, "sites": [["Ac", "2e", 0, 0.1755, 0.25], ["Mo", "4g", 0.1076, 0.3547, 0.5976], ["O", "2e", 0, 0.5521, 0.25], ["O", "4g", 0.0061, 0.3621, 0.4384], ["O", "4g", 0.0202, 0.1208, 0.6242], ["O", "4g", 0.465, 0.3635, 0.6021], ["F", "2f", 0.5, 0.1812, 0.25]], "relaxed_in": "r²SCAN", "before_relaxation": {"source": "a guess, made by putting other elements into another crystal's structure, and relaxing or resizing it with learned potentials", "space_group": "P2/c", "cell": {"a": 4.704, "b": 6.984, "c": 11.506, "beta": 90.58}, "sites": [["Ac", "2e", 0, 0.1821, 0.25], ["Mo", "4g", 0.1089, 0.3494, 0.5972], ["O", "2e", 0, 0.5552, 0.25], ["O", "4g", 0.0073, 0.3601, 0.4381], ["O", "4g", 0.0225, 0.1092, 0.6221], ["O", "4g", 0.4681, 0.3631, 0.6021], ["F", "2f", 0.5, 0.1592, 0.25]]}}, "notes_on_the_results": {"notes": ["DFT reaches this structure both by itself and after a learned potential has taken the relaxation's first steps. No distortion of lower symmetry was looked for, except any that an order of spins or orbitals brings, so the crystal may be unstable against one.", "Through its 5 O and 2 F, Ac shares edges with 2 Mo, and corners with 2 Ac and 4 Mo. Through its 5 O, Mo shares edges with 1 Ac and 1 Mo, and corners with 2 Ac and 1 Mo (Mo–O–Mo 140°).", "The MoO₃ in the mixture lies 28 meV per atom below a measured form, which is in space group Pnma (COD 9014987).", "No moments survive from a start with parallel spins.", "The band gap is indirect, from the zone-boundary point k = (0, 0.5, 0) to the zone-boundary point k = (0.5, 0.5, 0). The least direct gap lies at the zone-boundary point k = (0.5, 0.5, 0). Here k is in the reciprocal axes of the conventional cell."]}, "run_times": {"relaxation_and_ground_state": ["The learned potential PET-MAD, first guess at the structure, which DFT may not use (22 atoms): 26 s on 4 vCPUs (Intel Xeon).", "r²SCAN single point, 3 runs (22 atoms): from 39 s (24 k-points) to 1.8 min (30 k-points, spin-polarised) on 4 vCPUs (Intel Xeon), summing to 4.1 min.", "r²SCAN single point (22 atoms, 96 k-points): 29 s on 16 vCPUs (Intel Xeon).", "r²SCAN relaxation, 2 runs (22 atoms): 52 s (30 k-points, 9 steps) and 52 s (24 k-points, 7 steps) on 16 vCPUs (Intel Xeon).", "r²SCAN single point with band energies, 3 runs (22 atoms, 24 k-points): from 7 s (bands at 38 k-points) to 11 s (bands at 77 k-points) on 16 vCPUs (AMD EPYC), summing to 26 s.", "r²SCAN+SOC single point with band energies (22 atoms, 24 k-points, bands at 14 k-points): 3.4 min on 16 vCPUs (Intel Xeon).", "Together these used 1.9 vCPU-hours."]}}